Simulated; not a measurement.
{"formula": "Sr2CaGeN", "space_group": "P4/mmm", "property": "optical response and colour of a metal", "method": {"name": "r²SCAN+rVV10", "program": "dft", "known_error": "In our tests on 21 metals, its reflectance near 633 nm missed the measured one by 4 percentage points in the median, but by 19 to 28 in copper, TiN and AuAl₂, and in an earlier test by 38 in VN."}, "notes": ["The spectrum is that of independent particles, without local fields or spin–orbit coupling. The free electrons' damping isn't calculated, but taken as 0.1 eV. The transitions between bands are smeared by 0.1 eV, and their lifetimes, which would smooth peaks and dips, are left out.", "A reflectance is a flat surface's at normal incidence, and the colour is that of its mirror reflection in daylight. They and ε are means over polarisations. The film is free-standing and has that mean ε, and the sunlight is AM1.5G. The sphere is far smaller than the wavelength, and a value for a range is a mean over photon energy. The dip is the lowest clear local minimum from 390 to 750 nm, and its place is only rough.", "These are the figures of the magnetic order that is given, and can change much with that order. The plasma energy and colour can be far off if the moments are false.", "The lowest plasmon is taken as the first energy at which ε₁ rises through zero with an ε₂ under 2, or under 5 if that zero is sharp. The strongest peak of energy loss can lie far higher."], "caution": "The crystal's structure or ground state is in some doubt; see the notes after the results.", "values": {"unscreened_plasma_energy_of_free_electrons_eV": 2.6, "least_unscreened_plasma_energy_over_polarisations_eV": 2.13, "polarisation_of_plasmon_and_onset": "along c", "lowest_plasmon_eV": 2.08, "interband_onset_eV": null, "width_of_clear_window_above_plasmon_eV": 0.0, "reflectance_percent": {"450 nm": 26, "550 nm": 20, "633 nm": 26, "650 nm": 26}, "permittivity_at_633_nm": {"ε1": 4.4, "ε2": 1.7}, "dip_in_reflectance": {"wavelength_nm": 570, "reflectance_percent": 19}, "interband_ε2": {"0.5 eV": 15, "0.75 eV": 18, "1 eV": 9.0, "1.25 eV": 3.6, "1.5 eV": 2.2, "2 eV": 1.6, "3 eV": 6.5, "5 eV": 4.0}, "colour_CIELAB": {"L*": 53, "a*": 7, "b*": -8, "C*": 11}, "sunlight_absorbed_by_an_opaque_piece_percent": 66, "daylight_through_a_10_nm_film_percent": 71, "width_of_hyperbolic_range_eV": 0.0, "absorption_of_a_small_sphere_in_water_um2_per_um3": {"400 to 700 nm": 9.3, "700 to 1350 nm": 16}, "mean_interband_ε2_from_800_to_2500_nm": 9.6}, "structure": {"cell": {"a": 5.172, "c": 4.724}, "sites": [["Sr", "2e", 0, 0.5, 0.5], ["Ca", "1a", 0, 0, 0], ["Ge", "1c", 0.5, 0.5, 0], ["N", "1b", 0, 0, 0.5]], "relaxed_in": "r²SCAN+rVV10", "starting_structure": "a calculated one from the Alexandria database"}, "ground_state": {"method": "r²SCAN+rVV10", "program": "dft", "energy_above_hull_meV_per_atom": 64, "magnetic_order": "ferromagnetic", "kind_of_order_is_decided_in_this_method": false}, "notes_on_the_results": {"notes": ["The free electrons' plasma energy is 2.60 eV (2.1 across c and 3.4 along c). The plasmon is given for light polarised along c, where the crystal conducts best. With the transitions between bands, the lowest plasmon lies at 2.08 eV, where that polarisation's ε₁ rises through zero and ε₂, with the free electrons' part, is 1.2. By axis, the lowest plasmons are: 6.75 eV (a zero at 0.43 eV is too damped) across c and 2.08 eV along c.", "Up to 8 eV, the mean ε₂ of the transitions between bands has local peaks of 19 at 0.7 eV, 10 at 3.5 eV and 11 at 4.2 eV. For light polarised along c, the ε₂ of the transitions between bands is already over 1 at 0.3 eV, the lowest energy that is looked at, so no onset is given. But it falls under 1 higher up. Counting only energies below 5 eV, it stays there longest from 2.10 eV, and that stretch ends at 2.61 eV. It is over 1 at the plasmon, so no clear window, in which it would stay under 1, opens there.", "At 633 nm, by axis, ε is 7.2 + 1.5i across c and −1.1 + 2.2i along c. Depending on the polarisation, it reflects 21% across c and 35% along c, a contrast of 13 points by the unrounded values.", "Between 0.5 and 5 eV, a small sphere of it in water absorbs with its most prominent peak at 1.23 eV, where its cross-section for each volume is 28 μm² per μm³ and ε is −1.8 + 3.4i for the polarisation that absorbs most. By 5 eV that cross-section has risen further, to 129. The sphere's plasmon needs ε₁ near −3.5 and a small ε₂.", "From 5.22 eV to 6.69 eV, ε₁ is negative for one polarisation and positive for another, and that is the widest of several such stretches. But to count as hyperbolic it has to be larger in size than ε₂ in both, and no such range is 0.05 eV wide. Within that stretch it comes nearest at 6.20 eV, where ε is −1.2 + 2.7i across c and 1.2 + 3.5i along c.", "The remaining notes are on the crystal's structure and ground state.", "The magnetic order is undecided, since a rougher run with opposed spins, which are slight within the atomic spheres, ended near or below parallel spins and wasn't followed up. DFT often gives a metal weak moments that the real one lacks, so this one's may not be real."]}, "run_times": {"this_property": ["r²SCAN+rVV10 single point with independent-particle optics (5 atoms, 686 k-points, 76 bands, k·p interpolation between the k-points, spin-polarised): 94 s on 4 vCPUs (AMD EPYC)."]}}